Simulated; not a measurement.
{"formula": "Ba2CaIn2Bi4", "space_group": "C2/m", "property": "orbital make-up of the electronic states", "method": {"name": "r²SCAN+rVV10, with Löwdin's projections of the states", "program": "our DFT code", "known_error": "In our tests on 61 crystals, our DFT code and VASP agreed within 0.05 eV on a centre and 1 point on a share nine times in ten, but another choice of orbitals often changes a share by 10 to 60% of itself, and typically moves a centre by 0.1 eV, or by 0.3 for an early metal's d and 0.7 for a metal's p."}, "notes": ["Our DFT code projects the states on free atoms' orbitals, made orthogonal by Löwdin's method, and our own script averages over energy, so counts and shares are approximate.", "A shell's centre is the mean energy of the middle 80% of its filled states, over all its element's atoms, and its marks are the means around their 10% and 90% points. Its count includes its share of the bonds, so a formally empty shell has one too.", "Energies are from the Fermi level, and states are counted down to −17 eV. A shell may have gaps between its marks, so its centre is a mean and needn't be a level. Weight in a distant band can pull a mark far out, and the centre too.", "Densities of states are of both spins, and are converged to about 5%, except beside narrow peaks and in dips. Those at the Fermi level are averaged over about 0.1 eV, so beside a steep edge they take in its tail.", "The rest of the states lies in shells that aren't named, such as most elements' outer s, or in no orbital, as between the atoms. Most metals' empty p shells aren't projected on, so their neighbours' counts and shares take in part of that weight.", "The empty d shells of Ba and Ca are projected on for the shares, and not for the counts.", "The d shells of Ba and Ca are wide enough to take in part of the neighbours' states, so their weight at the Fermi level can be too high.", "These states are calculated without spin–orbit coupling, which would split Ba 5p, Bi 6p and In 5p."], "structure": {"cell": {"a": 17.113, "b": 5.124, "c": 7.607, "beta": 110.37}, "sites": [["Ba", "4i", 0.1317, 0, 0.6046], ["Ca", "2a", 0, 0, 0], ["In", "4i", 0.3371, 0, 1.0022], ["Bi", "4i", 0.2071, 0, 0.2112], ["Bi", "4i", 0.492, 0, 0.7227]], "relaxed_in": "r²SCAN+rVV10", "starting_structure": "a calculated one from the Alexandria database"}, "values": {"filled_shells": {"Ba 5p": {"electrons_per_atom": 6.0, "centre_eV": -14.6, "lower_mark_eV": -14.7, "upper_mark_eV": -14.3}, "In 5s": {"electrons_per_atom": 1.3, "centre_eV": -5.75, "lower_mark_eV": -9.4, "upper_mark_eV": -2.0}, "In 5p": {"electrons_per_atom": 2.0, "centre_eV": null, "lower_mark_eV": null, "upper_mark_eV": -1.5}, "Bi 6s": {"electrons_per_atom": 1.8, "centre_eV": -11.15, "lower_mark_eV": -11.8, "upper_mark_eV": -8.0}, "Bi 6p": {"electrons_per_atom": 4.0, "centre_eV": -2.53, "lower_mark_eV": -5.0, "upper_mark_eV": -1.2}}, "states_at_the_fermi_level_per_eV_per_atom": 0.2, "mean_states_per_eV_per_atom_in_ranges_from_the_fermi_level": {"−1.5 to 0 eV": 0.27, "−0.3 to 0 eV": 0.18, "0 to 0.3 eV": 0.29, "0 to 1.5 eV": 0.57}, "shares_at_the_fermi_level_percent": {"Bi 6p": 45, "In 5s": 15, "Ba 5d": 14, "In 5p": 11, "Ca 3d": 6, "Bi 6s": 4, "the rest": 5}, "states_at_the_fermi_level_per_eV_per_atom_of_its_element": {"Ba 5d": 0.13, "Ca 3d": 0.11, "In 5s": 0.14, "In 5p": 0.1, "Bi 6s": 0.017, "Bi 6p": 0.21}}, "ground_state": {"method": "r²SCAN+rVV10", "program": "our DFT code", "energy_above_hull_meV_per_atom": 0, "magnetic_order": "none"}, "notes_on_the_results": {"notes": ["Part of In 5p lies far down, among the s bands, which pull its lower mark down to −11.4 eV, and can pull its centre too, which comes out at −4.14 eV, so neither is given as a value.", "Within 1.5 eV of the Fermi level the density of states, per eV and atom and averaged over about 0.1 eV, is highest (0.95) at the upper end of that range. Within 1.5 eV of the Fermi level it is lowest (0.16) at −0.35 eV.", "The remaining notes are on the crystal's structure and ground state.", "Spin–orbit coupling takes the ground state's density of states at the Fermi level from 0.20 to 0.25 per eV per atom."]}, "run_times": {"this_property": ["Our DFT code, r²SCAN+rVV10 single point with density of states, 2 runs (9 atoms, 245 k-points, 1,764-point k-mesh for the density of states): 76 s each on 16 vCPUs (AMD EPYC).", "Of these, the runs added for the analysis of the shells (methods run: r²SCAN+rVV10) used 20 vCPU-minutes.", "Of these, the runs added for the analysis of the Fermi level (methods run: r²SCAN+rVV10) used 20 vCPU-minutes.", "A calculation may also rest on runs that weren't added for it."]}}